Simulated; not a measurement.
{"formula": "Zr4RhPd", "space_group": "P4/mcc", "property": "Bader charges", "method": {"name": "r²SCAN, with Bader's analysis of the density", "program": "our DFT code", "known_error": "In our tests on over 100 crystals, our DFT code's and VASP's mean charges of an element differed by 0.01 e in the median, and by about 0.3 e at most, in perchlorates, where our DFT code's match a calculation with all the electrons."}, "notes": ["A Bader charge is not an oxidation state: in a salt it's usually smaller, and in an alloy it also counts how the atoms share the space.", "Our own script averages the atoms' charges, and gives any maximum of the density on a bond between two like atoms of a non-metal or metalloid to those atoms.", "Electrons between the atoms, as in an electride, count as an atom's unless the density has a maximum there."], "values": {"mean_charges_e": {"Zr": 0.89, "Rh": -1.94, "Pd": -1.63}, "mean_basin_volumes_Å3": {"Zr": 18.6, "Rh": 22.9, "Pd": 22.8}}, "structure": {"cell": {"a": 6.591, "c": 5.521}, "sites": [["Zr", "8m", 0.1567, 0.3334, 0], ["Rh", "2a", 0, 0, 0.25], ["Pd", "2c", 0.5, 0.5, 0.25]], "relaxed_in": "r²SCAN", "starting_structure": "a calculated one from the Alexandria database"}, "ground_state": {"method": "r²SCAN", "program": "our DFT code", "energy_above_hull_meV_per_atom": 10, "magnetic_order": "none"}, "notes_on_the_results": {"notes": ["The remaining notes are on the crystal's structure and ground state.", "The crystal lies 10 meV per atom above another structure of this formula, one from OQMD in space group Cmmm."]}, "run_times": {"this_property": ["Our DFT code, r²SCAN single point with Bader charges (12 atoms, 360 k-points): 47 s on 4 vCPUs (Intel Xeon)."]}}